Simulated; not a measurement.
{"formula": "Na2TcF6", "space_group": "P-3m1", "property": "band gap and magnetic moments under pressure", "method": {"name": "r²SCAN, from cells of slightly less and more volume with the shape and atoms relaxed, at 0 K", "program": "dft", "known_error": "In our tests of r²SCAN on nine mostly stiff crystals without moments, the gap's dE/d ln V was on average 1.0 eV from the measured one and its dE/dP 7 meV per GPa, though a soft crystal's error per GPa can be many times that, and those tests say nothing of a magnet's slopes."}, "notes": ["The remaining notes are on the crystal's structure and ground state.", "r²SCAN can choose the wrong magnetic order, or give one to a crystal that really has none."], "caution": "Some of these results are doubtful; see the notes after them.", "structure": {"cell": {"a": 5.543, "c": 4.332}, "sites": [["Na", "2d", "1/3", "2/3", 0.3456], ["Tc", "1a", 0, 0, 0], ["F", "6i", 0.1695, 0.8305, 0.7575]], "relaxed_in": "r²SCAN", "starting_structure": "a calculated one from the Materials Project"}, "values": {"gap_slope_with_pressure_meV_per_GPa": null, "gap_slope_with_log_volume_eV": null, "least_direct_gap_slope_with_log_volume_eV": null, "log_moment_slope_with_log_volume": null, "hydrostatic_bulk_modulus_GPa": null}, "ground_state": {"method": "r²SCAN", "program": "dft", "energy_above_hull_meV_per_atom": 85, "band_gap_eV": 2.75, "magnetic_order": "antiferromagnetic"}, "notes_on_the_results": {"notes": ["Under pressure the cell has a strain that costs next to nothing, so no slope is given.", "A small strain leads to a lower energy, so the structure may be unstable, and these results are for it with its symmetry kept.", "The remaining notes are on the crystal's structure and ground state.", "The crystal lies 85 meV per atom above another structure of this formula, one from OQMD in space group P4_2/mnm.", "Without a U, the gap in r²SCAN of a compound with moments on an open d shell can be several times too narrow."]}, "run_times": {"this_property": ["r²SCAN relaxation in a fixed cell, 5 runs (18 atoms, 180 k-points, spin-polarised): from 15 s (2 steps) to 29 s (4 steps) on 16 vCPUs (AMD EPYC), summing to 1.9 min."]}}